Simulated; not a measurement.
{"material": "amorphous Si₆₂C₃₈ at 2.280 g/cm³", "nominal_atomic_percent": {"C": 38.0, "Si": 62.0}, "how_its_cells_were_made": "Learned potentials (NEPs) cooled 6 melts of about 100 atoms (starting temperature 3100 to 3700 K) at 7 to 510 K/ps, at the stated density. Of several coolings of each, the amorphous one of lowest energy was annealed by the learned potential PET-MAD. The amorphous ones were 6 from the NEP fitted to PBEsol. VASP, in r²SCAN+rVV10 without spin, then relaxed each glass's atoms at 0 K. Springs hindered gas molecules from forming while it was hot. The density is an input. So fast a quench leaves far more dangling bonds than a real film has, and the composition may really crystallise or unmix.", "cell": "Number 3 of 5. One cell's values scatter about the glass's.", "atoms_in_the_cell": {"C": 38, "Si": 62}, "structure": {"method": "A learned potential's quench, last relaxed in r²SCAN+rVV10 by our DFT code.", "cubic_cell_side_angstrom": 11.698, "positions_angstrom": {"C": [[0.78, 11.02, 7.71], [10.71, 6.27, 7.43], [2.14, 10.57, 1.23], [6.94, 5.0, 9.65], [2.57, 5.88, 3.53], [6.34, 3.04, 4.5], [9.09, 3.78, 3.84], [5.25, 2.37, 9.81], [1.97, 5.13, 6.5], [11.08, 3.52, 5.9], [3.48, 7.31, 1.28], [10.71, 7.18, 10.79], [7.34, 6.03, 4.05], [5.35, 5.46, 6.36], [8.99, 7.88, 5.52], [9.98, 6.0, 1.91], [4.52, 4.65, 0.1], [1.18, 5.13, 0.64], [10.07, 8.97, 3.09], [1.49, 2.63, 8.0], [7.34, 4.9, 1.15], [11.66, 8.94, 5.74], [7.15, 7.39, 7.38], [0.81, 5.19, 9.44], [3.79, 4.96, 8.93], [2.37, 2.79, 10.65], [1.54, 8.22, 10.95], [4.92, 4.97, 2.95], [9.88, 8.98, 8.27], [1.26, 8.01, 7.89], [11.3, 3.22, 2.47], [9.89, 4.46, 11.24], [3.0, 0.52, 8.82], [0.69, 7.83, 1.75], [11.41, 6.21, 4.41], [2.28, 0.94, 5.68], [4.32, 2.76, 6.92], [8.29, 4.63, 6.6]], "Si": [[8.74, 11.22, 4.64], [0.78, 6.36, 10.88], [8.05, 4.48, 11.13], [3.4, 0.12, 0.72], [8.55, 0.51, 2.49], [2.76, 3.9, 0.37], [6.39, 2.09, 2.71], [0.81, 6.19, 7.86], [10.32, 10.15, 1.61], [5.71, 4.13, 1.51], [8.03, 3.21, 5.28], [8.44, 5.14, 2.74], [10.56, 1.68, 5.57], [11.55, 9.36, 7.58], [4.7, 2.43, 5.15], [1.57, 6.26, 5.0], [1.06, 3.54, 6.53], [3.83, 9.61, 6.21], [0.67, 11.22, 2.13], [9.88, 7.31, 9.05], [10.96, 4.01, 9.7], [1.11, 0.86, 8.86], [5.93, 4.9, 4.5], [7.92, 6.39, 5.82], [9.45, 6.4, 0.15], [2.22, 8.71, 0.96], [0.66, 1.86, 1.68], [4.24, 6.71, 2.89], [7.01, 6.78, 0.74], [2.91, 1.65, 7.28], [2.81, 2.41, 2.15], [1.75, 8.37, 6.03], [7.39, 6.95, 9.33], [2.18, 3.95, 9.25], [4.47, 0.7, 2.66], [2.38, 8.47, 9.31], [0.57, 2.13, 10.83], [5.15, 4.2, 10.08], [3.41, 4.11, 3.66], [10.85, 4.38, 4.22], [0.67, 0.18, 5.98], [10.07, 4.51, 7.29], [5.75, 2.5, 8.09], [11.0, 10.11, 4.42], [5.31, 7.29, 7.12], [2.69, 10.51, 8.17], [10.98, 7.31, 2.84], [8.45, 8.93, 4.06], [11.05, 4.55, 1.17], [8.56, 8.57, 7.16], [4.13, 6.86, 9.28], [10.69, 7.29, 5.79], [4.67, 6.57, 11.67], [11.52, 8.54, 0.08], [9.93, 2.22, 3.24], [1.87, 6.37, 1.83], [6.66, 7.54, 3.12], [3.77, 0.21, 4.87], [6.85, 4.52, 7.75], [8.4, 1.13, 6.38], [3.71, 1.47, 10.25], [3.85, 4.63, 7.09]]}}, "density": {"method": "It's an input.", "g_per_cm3": 2.28}, "pressure": {"method": "The static pressure at that density, in r²SCAN+rVV10 by our DFT code.", "known_error": "It was within 1.5 GPa of VASP's in 19 films. It depends on the quench, and isn't a prediction of a deposited film's stress.", "gpa": -4.2}, "thermal_conductivity": {"method": "Calculated by the harmonic theory of Allen and Feldman, in r²SCAN+rVV10 without spin, by our plane-wave PAW DFT code. That relaxed the cell's atoms again at its volume, to 0.003 eV/Å, and found its force constants by perturbation theory, at 500 eV and the k-point (¼, ¼, ¼). They were interpolated to 4×4×4 wavevectors. The long-ranged forces of the Born charges are left out in this cell, where the filled and empty levels at that k-point, which may be a defect's, lie within 0.5 eV, and the levels there are smeared by 0.05 eV. A mode's diffusivity sums its couplings to the others by the heat flux, and we gave that sum's delta function a Gaussian's standard deviation of 1.4 meV, which is four spacings of the lower half of the modes. The modes have Bose–Einstein statistics, and the structure is frozen at every temperature. Anharmonicity, the long free paths of sound waves, any electrons' heat and a film's interfaces are left out.", "known_error": "It failed its check, and can read far too low. For 17 films of silicon nitride, silicon and carbon at room temperature, it gave a median 0.7 of the measured value, and 0.4 to 1.0 for eight in ten. It told them apart no better than one constant does. Hydrogenated silicon came out at a third of the measured value, and a bulk diamond-like carbon at under a tenth. Three carbon films read 0.8 to 1.5 at room temperature, and 0.4 to 0.9 at 100 K.", "cautions": ["Some of these results are doubtful; see the notes after them."], "at_300_k_w_per_m_k": 0.741, "along_x_y_and_z_at_300_k_w_per_m_k": [0.76, 0.619, 0.842], "by_temperature_w_per_m_k": {"100 K": 0.358, "150 K": 0.521, "200 K": 0.627, "250 K": 0.695, "300 K": 0.741, "400 K": 0.794, "500 K": 0.823, "600 K": 0.84}, "notes_on_the_results": {"cautions": ["In this cell, halving or doubling the Gaussian changes the value at 100 K by 14%."]}}, "notes_on_the_results": {"remarks": ["At this density 1 of the 6 melts ended with a large hole, or with no network that runs through the cell in all three directions, and is left out.", "The cells that count have small voids, as 5% of their volume lies over 2.5 Å from any atom."]}, "run_times": ["r²SCAN+rVV10 relaxation, perturbation theory and Allen–Feldman sums in our DFT code (100 atoms): 589 s on 16 vCPUs (AMD EPYC)."]}